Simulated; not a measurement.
{"material": "amorphous SiO₂/largely crystalline HfO₂ with an oxide layer of 75% Al and 25% Ag", "family": "dipole layers between amorphous silica and largely crystalline hafnia", "design": {"dopant": "Al", "codopant": "Ag", "share": 25}, "added_cations_1e14_per_cm2": {"Ag": 1.81, "Al": 5.44}, "method": "Learned potentials made this structure. NEP89 quenched the two films, and PET-MAD relaxed them, and then, with every mass set to 25 u, melted the middle of the stack at 5000 K, held it at 3200 K for 4.5 ps, cooled it to 1400 K in 9 ps and then to 100 K, and relaxed it. r²SCAN at 500 eV (PAW, Γ point, dipole correction) then relaxed it for up to 12 steps, towards 0.12 eV/Å. Atoms tagged 0 stayed where the potentials put them, and those tagged 2 moved as one body. The undoped stacks' and crystalline oxides' values were calculated beforehand in the DFT code, with the same PAW files. A threshold shift is the vacuum step of a blank, which is the same stack with a layer of HfO₂, less this stack's.", "check_against_measurements": "This method missed its check: for six elements, differences between mean shifts were 0.32 V off, where 0.25 was allowed and predicting no change gives 0.44. That supports a large change's direction, and not its size. The other quantities are unchecked. No measured shift was compared for Ag. Measured with Al alone, in other stacks: +40 mV for each 10¹⁴/cm² (Suarez-Segovia et al., IEEE Electron Device Letters), and +0.12 V for 0.56 nm of its oxide (Zheng et al., IEEE Transactions on Electron Devices, 2022).", "limits": "There is no silicon channel, gate metal or fixed charge, and the layer was put at the interface by hand. The potentials have no explicit long-range electrostatics. PET-MAD's energies favour large dipoles more than r²SCAN's do, so it probably exaggerates differences between layers. The slab's free faces can set its gap. The melt's height is fixed by an assumed volume for each oxide, which the added thickness mostly repeats.", "note": "This is one small glass. Its step scatters from glass to glass by 0.6 to 1.2 V, depending on the layer, so only the mean of many is a prediction. A state's shares are as the DFT code divides it among the atoms, and another division would give other shares.", "zero_of_the_shifts": "The blank only adds HfO₂ to HfO₂, which should shift nothing, yet its vacuum step lies 0.26 ± 0.05 V from that of the stack with no layer, for an unknown cause. So the zero of these shifts is unsure by about that much, and those from the blank were mostly more negative than the measured ones.", "threshold_shift_of_all_cells_V": {"mean": -0.353, "standard_error": 0.078, "cells": 125, "mean_from_the_stack_with_no_layer": -0.095}, "r2SCAN": {"vacuum_step_hafnia_less_silica_eV": -0.174, "slab_gap_eV": 3.589, "highest_filled_state_shares": {"O": 0.46, "Si": 0.0, "Hf": 0.02, "Al": 0.0, "Ag": 0.51}, "lowest_empty_state_shares": {"O": 0.49, "Si": 0.06, "Hf": 0.03, "Al": 0.01, "Ag": 0.41}, "threshold_shift_V": -1.68, "largest_force_left_eV_per_angstrom": 0.097, "dopants": {"Ag": {"effective_coordination_number": 2.76, "oxygen_bond_angstrom": 2.271, "share_of_its_oxygens_on_Si": 0.67, "share_of_its_oxygens_on_Hf": 0.5}, "Al": {"effective_coordination_number": 4.44, "oxygen_bond_angstrom": 1.802, "share_of_its_oxygens_on_Si": 0.33, "share_of_its_oxygens_on_Hf": 0.71}}, "Si_O_Si_bridges": 42, "oxygens_on_one_Si": 12, "O_O_bonds": 0}, "structure_from_the_learned_potentials": {"cell_angstrom": [10.5, 10.5, 29.0], "elements": "O O O O O O O O O O Si O O Si O Si O Si Si Si O O Si O Si Si O O O O O O O O O Si Si Si Si O O O O Si Si Si Si O O O O O O Si O Si Si Si O Si Si O O O Si O O O O O O O Hf O O Hf O O O Hf Hf O Hf O Hf Hf Hf Hf O Hf O O Hf O O O Hf Hf Hf O O O O O O O O O O O O Hf Hf O Hf Hf O O O Hf O O Hf O O O O O Hf O O O O O O Hf O O Hf O O O O Hf Al Al O O O O O Al Ag O Al O O O O Al Al Ag", "tags": "000000101001100110010111001110000001011111110011010100101011101010111111111211222211112211212122112222211112221211221211111121212122122122112222111111111111111111", "positions_angstrom": [[5.554, 1.892, 6.459], [6.562, 4.452, 5.951], [10.26, 9.547, 7.897], [0.335, 1.472, 9.016], [4.855, 10.169, 7.824], [3.696, 0.195, 5.483], [8.993, 4.291, 12.396], [0.95, 10.071, 5.57], [2.416, 0.217, 12.291], [6.982, 8.707, 7.925], [5.445, 3.518, 6.754], [0.61, 5.794, 13.237], [4.936, 10.105, 12.604], [2.313, 3.588, 6.387], [0.058, 5.784, 8.162], [3.408, 7.491, 9.813], [2.078, 4.645, 9.848], [0.138, 5.9, 6.548], [1.889, 1.726, 8.619], [3.687, 0.29, 13.366], [4.656, 7.613, 8.729], [3.18, 8.878, 10.624], [0.624, 7.388, 13.662], [7.857, 3.749, 10.039], [2.177, 0.62, 5.943], [10.296, 10.442, 9.225], [6.491, 3.157, 12.409], [0.975, 3.533, 11.815], [8.538, 1.85, 11.616], [8.821, 9.131, 5.866], [3.919, 3.954, 6.296], [5.776, 3.847, 8.344], [0.394, 7.495, 6.198], [2.238, 0.575, 7.552], [6.264, 9.827, 5.683], [5.973, 9.291, 11.723], [7.304, 8.705, 6.311], [2.374, 3.422, 10.878], [1.014, 5.798, 9.465], [9.572, 7.719, 14.064], [8.881, 10.381, 10.009], [6.291, 5.68, 10.307], [3.878, 6.42, 10.91], [0.018, 4.861, 12.051], [7.601, 5.665, 6.394], [6.919, 4.729, 9.148], [8.681, 0.269, 11.567], [3.154, 10.005, 14.631], [7.612, 5.646, 8.016], [1.969, 7.094, 9.206], [9.173, 5.46, 5.947], [9.744, 10.428, 12.736], [2.057, 3.175, 7.935], [10.387, 9.056, 6.354], [0.817, 9.8, 10.321], [5.102, 0.3, 6.34], [5.374, 6.261, 11.497], [5.566, 8.991, 8.69], [10.47, 5.795, 10.719], [1.882, 9.416, 11.459], [7.853, 3.302, 11.612], [7.103, 7.134, 5.857], [5.956, 7.705, 11.978], [1.957, 2.213, 5.521], [7.228, 6.742, 16.233], [1.336, 4.87, 6.037], [5.865, 9.585, 10.15], [7.618, 8.339, 15.858], [3.653, 3.554, 11.758], [1.3, 8.266, 12.464], [2.567, 2.0, 10.063], [7.467, 9.823, 12.187], [2.77, 0.018, 19.249], [1.728, 2.159, 15.243], [8.331, 6.658, 19.672], [1.382, 7.215, 21.984], [10.186, 1.082, 18.171], [1.983, 1.837, 19.63], [8.382, 5.849, 23.46], [10.132, 4.55, 23.089], [4.884, 1.966, 21.987], [4.884, 5.846, 23.456], [0.583, 0.947, 16.386], [0.572, 6.45, 17.523], [10.073, 7.672, 16.422], [0.072, 5.537, 19.187], [6.63, 9.799, 23.086], [6.635, 4.553, 23.087], [9.462, 2.302, 16.182], [6.474, 0.348, 19.437], [6.631, 8.326, 21.694], [10.083, 9.889, 15.591], [1.381, 1.964, 21.989], [4.646, 9.754, 19.262], [1.381, 8.655, 23.509], [8.38, 0.597, 23.464], [3.211, 8.503, 15.924], [9.988, 10.282, 19.598], [10.13, 9.8, 23.087], [3.133, 3.076, 21.703], [10.132, 3.076, 21.701], [8.379, 8.656, 23.506], [4.886, 3.406, 23.514], [1.395, 6.968, 19.971], [1.277, 9.563, 19.943], [6.3, 6.715, 17.619], [9.758, 3.859, 18.799], [4.879, 0.597, 23.459], [10.132, 8.326, 21.697], [3.132, 8.327, 21.697], [6.983, 0.952, 17.58], [8.382, 7.214, 21.982], [3.45, 3.075, 18.929], [8.215, 9.513, 20.133], [4.881, 7.214, 21.983], [3.133, 4.55, 23.089], [1.996, 4.609, 19.004], [1.383, 5.845, 23.458], [8.709, 6.203, 16.567], [8.521, 2.546, 18.0], [4.13, 1.8, 13.825], [4.881, 1.818, 19.806], [8.606, 9.581, 14.278], [3.678, 2.612, 17.079], [8.383, 3.407, 23.514], [6.773, 9.055, 18.242], [10.129, 5.797, 21.502], [9.612, 8.721, 18.108], [8.382, 1.964, 21.989], [4.588, 4.718, 19.284], [1.381, 3.404, 23.517], [3.124, 0.548, 21.503], [4.263, 4.07, 14.65], [3.132, 5.799, 21.503], [10.128, 0.548, 21.504], [3.134, 6.263, 19.338], [4.882, 8.654, 23.51], [6.629, 0.548, 21.503], [6.482, 5.471, 19.3], [7.107, 3.95, 18.33], [1.379, 0.596, 23.461], [6.634, 5.798, 21.499], [6.635, 3.077, 21.7], [3.13, 9.802, 23.087], [4.905, 5.726, 14.53], [6.628, 9.963, 16.511], [6.514, 5.892, 15.118], [7.169, 0.137, 14.97], [3.938, 7.081, 14.863], [5.03, 7.147, 19.822], [2.088, 10.299, 17.301], [3.414, 2.659, 15.355], [0.611, 1.664, 13.37], [5.005, 9.206, 16.587], [4.845, 3.458, 12.995], [3.451, 7.56, 17.818], [8.235, 1.607, 19.851], [1.299, 7.665, 15.134], [5.257, 5.364, 12.811], [5.103, 8.275, 18.252], [8.148, 8.236, 18.94], [9.076, 3.463, 14.519]]}, "structure_after_r2SCAN": {"cell_angstrom": [10.5, 10.5, 29.0], "elements": "O O O O O O O O O O Si O O Si O Si O Si Si Si O O Si O Si Si O O O O O O O O O Si Si Si Si O O O O Si Si Si Si O O O O O O Si O Si Si Si O Si Si O O O Si O O O O O O O Hf O O Hf O O O Hf Hf O Hf O Hf Hf Hf Hf O Hf O O Hf O O O Hf Hf Hf O O O O O O O O O O O O Hf Hf O Hf Hf O O O Hf O O Hf O O O O O Hf O O O O O O Hf O O Hf O O O O Hf Al Al O O O O O Al Ag O Al O O O O Al Al Ag", "tags": "000000101001100110010111001110000001011111110011010100101011101010111111111211222211112211212122112222211112221211221211111121212122122122112222111111111111111111", "positions_angstrom": [[5.554, 1.892, 6.459], [6.562, 4.452, 5.951], [10.26, 9.547, 7.897], [0.335, 1.472, 9.016], [4.855, 10.169, 7.824], [3.696, 0.195, 5.483], [9.045, 4.293, 12.404], [0.95, 10.071, 5.57], [2.483, 0.206, 12.303], [6.982, 8.707, 7.925], [5.445, 3.518, 6.754], [0.785, 5.722, 13.172], [5.014, 10.057, 12.569], [2.313, 3.588, 6.387], [0.058, 5.784, 8.162], [3.417, 7.51, 9.815], [2.114, 4.649, 9.843], [0.138, 5.9, 6.548], [1.889, 1.726, 8.619], [3.783, 0.246, 13.343], [4.656, 7.613, 8.729], [3.215, 8.945, 10.533], [0.829, 7.32, 13.596], [7.888, 3.776, 10.035], [2.177, 0.62, 5.943], [10.296, 10.442, 9.225], [6.544, 3.135, 12.372], [0.976, 3.48, 11.754], [8.608, 1.859, 11.604], [8.821, 9.131, 5.866], [3.919, 3.954, 6.296], [5.776, 3.847, 8.344], [0.394, 7.495, 6.198], [2.238, 0.575, 7.552], [6.264, 9.827, 5.683], [6.079, 9.264, 11.712], [7.304, 8.705, 6.311], [2.401, 3.412, 10.866], [1.032, 5.791, 9.46], [9.78, 7.642, 13.977], [8.887, 10.39, 9.998], [6.25, 5.676, 10.27], [3.882, 6.49, 10.962], [0.068, 4.832, 12.027], [7.601, 5.665, 6.394], [6.919, 4.729, 9.148], [8.749, 0.278, 11.567], [3.319, 9.946, 14.626], [7.612, 5.646, 8.016], [1.981, 7.088, 9.212], [9.173, 5.46, 5.947], [9.873, 10.445, 12.678], [2.057, 3.175, 7.935], [10.387, 9.056, 6.354], [0.84, 9.816, 10.314], [5.102, 0.3, 6.34], [5.393, 6.272, 11.494], [5.566, 8.991, 8.69], [10.482, 5.772, 10.703], [1.939, 9.439, 11.425], [7.915, 3.305, 11.606], [7.103, 7.134, 5.857], [6.06, 7.679, 11.966], [1.957, 2.213, 5.521], [7.519, 6.604, 16.126], [1.336, 4.87, 6.037], [5.925, 9.564, 10.141], [7.897, 8.211, 15.8], [3.66, 3.545, 11.776], [1.446, 8.214, 12.384], [2.598, 1.995, 10.045], [7.561, 9.807, 12.173], [3.149, -0.163, 19.223], [1.98, 2.082, 15.237], [8.722, 6.496, 19.591], [1.799, 7.028, 21.933], [10.585, 0.955, 18.116], [2.377, 1.662, 19.604], [8.799, 5.663, 23.408], [10.549, 4.363, 23.037], [5.302, 1.779, 21.936], [5.302, 5.66, 23.405], [0.913, 0.786, 16.33], [0.846, 6.299, 17.462], [10.362, 7.518, 16.355], [0.476, 5.361, 19.146], [7.047, 9.612, 23.035], [7.052, 4.367, 23.036], [9.774, 2.153, 16.112], [6.851, 0.16, 19.403], [7.048, 8.139, 21.643], [10.372, 9.776, 15.512], [1.798, 1.777, 21.937], [5.02, 9.565, 19.245], [1.798, 8.468, 23.458], [8.797, 0.41, 23.412], [3.491, 8.454, 15.952], [10.357, 10.14, 19.539], [10.547, 9.614, 23.036], [3.55, 2.889, 21.651], [10.55, 2.889, 21.649], [8.796, 8.469, 23.455], [5.303, 3.22, 23.462], [1.808, 6.784, 19.914], [1.644, 9.394, 19.873], [6.631, 6.541, 17.532], [10.136, 3.703, 18.743], [5.296, 0.41, 23.408], [10.549, 8.139, 21.646], [3.549, 8.14, 21.646], [7.363, 0.78, 17.56], [8.799, 7.027, 21.93], [3.839, 2.906, 18.897], [8.609, 9.336, 20.092], [5.298, 7.028, 21.931], [3.55, 4.363, 23.038], [2.395, 4.443, 18.915], [1.8, 5.659, 23.406], [9.007, 6.035, 16.373], [8.894, 2.386, 17.962], [4.264, 1.756, 13.762], [5.28, 1.634, 19.753], [8.866, 9.503, 14.238], [4.007, 2.434, 17.041], [8.8, 3.22, 23.462], [7.127, 8.874, 18.198], [10.546, 5.611, 21.45], [9.947, 8.602, 18.015], [8.799, 1.777, 21.937], [4.993, 4.531, 19.251], [1.799, 3.217, 23.465], [3.542, 0.362, 21.451], [4.462, 4.009, 14.658], [3.549, 5.612, 21.451], [10.545, 0.361, 21.452], [3.544, 6.079, 19.3], [5.299, 8.468, 23.459], [7.046, 0.362, 21.451], [6.879, 5.314, 19.236], [7.491, 3.8, 18.252], [1.796, 0.409, 23.41], [7.051, 5.612, 21.448], [7.052, 2.89, 21.648], [3.548, 9.615, 23.036], [5.12, 5.657, 14.521], [6.948, 9.82, 16.491], [6.771, 5.795, 14.994], [7.441, 0.038, 14.962], [4.198, 7.027, 14.877], [5.439, 6.973, 19.759], [2.43, 10.104, 17.248], [3.658, 2.575, 15.344], [0.704, 1.747, 13.412], [5.311, 9.098, 16.562], [4.909, 3.431, 12.961], [3.797, 7.418, 17.795], [8.654, 1.417, 19.797], [1.546, 7.565, 15.046], [5.31, 5.333, 12.775], [5.46, 8.104, 18.209], [8.523, 8.084, 18.892], [9.213, 3.482, 14.598]]}, "run_times": ["melt and quench of 2 cells with the learned potential PET-MAD, 64 runs (162 atoms): 2,179 to 6,500 s each on 4 vCPUs (AMD EPYC, Intel Xeon).", "r²SCAN relaxation, 127 runs (162 atoms): 92 to 948 s each on 16 vCPUs (AMD EPYC, Intel Xeon).", "HSE06 single point, 4 runs (162 atoms): 328 to 1,134 s each on 16 vCPUs (AMD EPYC, Intel Xeon)."]}